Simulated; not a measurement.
{"formula": "Ni5SnO4(BO3)2", "space_group": "Pnma", "property": "lattice thermal conductivity", "of": {"temperature_K": 600}, "method": {"name": "the phonons' Boltzmann equation with three-phonon, four-phonon and isotope scattering but none by spins, and wave-like tunnelling between branches, on forces from r²SCAN+U", "program": "The DFT code, phono3py 4.13 and FourPhonon 1.3, with our own scripts for the force constants", "known_error": "Our test against measurement left out runs that failed such a check."}, "notes": ["The forces are those of the antiferromagnetic state that was calculated, at 0 K. Heat that the spins carry is left out, and so is their scattering of phonons. That scattering would lower the lattice's part, above all where the spins are disordered. In our test at 300 K, MnF₂, MnO and MnTe, and NiO and Fe₂O₃ with a U, came out at 0.7 to 1.4 times their measured conductivities, but Cr₂O₃ at 3.4 times.", "An element's sites are numbered in the order in which the structure lists them.", "Wavevectors q are in the reciprocal axes of the conventional cell.", "The values leave out spin–orbit coupling.", "The remaining notes are on the crystal's structure and ground state.", "In our tests on oxides of divalent Mn or Ni, the gap in r²SCAN with a U was mostly too narrow, by up to 1.8 eV.", "r²SCAN+U can choose the wrong magnetic order, or give one to a crystal that really has none."], "caution": "Some of these results are doubtful; see the notes after them.", "values": {"conductivity_W_per_m_K": null}, "structure": {"cell": {"a": 9.314, "b": 6.115, "c": 12.295}, "sites": [["Ni", "4a", 0, 0, 0], ["Ni", "4c", 0.0091, 0.25, 0.499], ["Ni", "4c", 0.2601, 0.25, 0.386], ["Ni", "8d", 0.0024, 0.5046, 0.7176], ["Sn", "4c", 0.2404, 0.25, 0.8837], ["B", "4c", 0.2272, 0.25, 0.1423], ["B", "4c", 0.2773, 0.25, 0.6365], ["O", "4c", 0.13, 0.25, 0.6411], ["O", "4c", 0.1505, 0.25, 0.0439], ["O", "4c", 0.1509, 0.25, 0.2377], ["O", "4c", 0.3531, 0.25, 0.5409], ["O", "4c", 0.3535, 0.25, 0.7347], ["O", "4c", 0.3752, 0.25, 0.1409], ["O", "8d", 0.1045, 0.0006, 0.8568], ["O", "8d", 0.1114, 0.51, 0.4221]], "relaxed_in": "r²SCAN+U (U = 2.4 eV on Ni)", "starting_structure": "a measured one from the Crystallography Open Database"}, "ground_state": {"method": "r²SCAN+U", "program": "dft", "energy_above_hull_meV_per_atom": 0, "magnetic_order": "antiferromagnetic"}, "notes_on_the_results": {"notes": ["The conductivity isn't settled, since the mesh of phonons is too coarse for it.", "The solution itself came to 4.93 W/(m K), as a mean over directions. That and the figures below may be far off, and count as no values. The force constants were fitted to the forces in 36 randomly displaced supercells, with Born charges found by perturbation theory with PBEsol+U, on the crystal as relaxed in that, with a U of 6.2 eV on Ni.", "By direction, the solution came to 4.52 W/(m K) along a, 5.23 along b and 5.04 along c.", "The heat capacity is 3.77 MJ/(m³ K). In displacements as large as classical thermal motion's, the cubic forces are 20% of the harmonic ones. The strongest bonds set that figure, which says little of a loosely held atom. Over all the modes, most of which carry little heat, the phonons' widths are on average 3.2% of their frequencies. Four-phonon collisions make 8% of the scattering of those that carry the heat.", "Half of the heat is carried by phonons below 72 cm⁻¹, and nine tenths below 139, in a spectrum that reaches 1345 and whose widest gap runs from 945 to 1169. Half is carried by free paths of over 38 nm, in modes that hold 0.42% of the heat capacity. Half is carried by phonons that are faster than 3.7 km/s, and half by those that live longer than 7.5 ps. These medians follow whichever modes still carry the heat, so more scattering can raise them.", "By frequency, 14% of the heat is carried below 50 cm⁻¹, and from there, in steps of 25 cm⁻¹, the shares are 39, 27, 9, 2, 2, 1 and 1%, with 5% above 225. By branch, counted from the lowest at each wavevector, the first 6 carry 23, 25, 11, 10, 7 and 8%, and the other 210 together 17%.", "These are the 8 modes with the largest shares of the heat on this mesh of 45 wavevectors, each with its number of equivalent wavevectors, its frequency, speed and lifetime, and their joint share: branch 4 at q = (0, 0, 1/3), ×2, 72 cm⁻¹, 7.7 km/s, 13 ps, 7.2%; branch 1 at q = (1/3, 1/5, 1/3), ×8, 69 cm⁻¹, 3.5 km/s, 14 ps, 6.4%; branch 2 at q = (1/3, 1/5, 0), ×4, 63 cm⁻¹, 3.7 km/s, 21 ps, 6.2%; branch 5 at q = (0, 1/5, 1/3), ×4, 92 cm⁻¹, 6.2 km/s, 7.0 ps, 5.2%; branch 6 at q = (1/3, 0, 0), ×2, 88 cm⁻¹, 6.8 km/s, 7.6 ps, 5.0%; branch 3 at q = (0, 1/5, 0), ×2, 73 cm⁻¹, 6.5 km/s, 9.3 ps, 4.6%; branch 1 at q = (0, 0, 1/3), ×2, 27 cm⁻¹, 2.9 km/s, 54 ps, 4.5%; branch 2 at q = (1/3, 0, 1/3), ×4, 64 cm⁻¹, 4.0 km/s, 11 ps, 3.9%. The modes nearest Γ also stand for the longer waves that the mesh misses, so their shares, and those of the lowest frequencies, depend on the mesh.", "It would be 8% higher without four-phonon scattering, 4% higher with one isotope of each element, and the same by relaxation times. Tunnelling between modes gives 14% of it, or 0.70 W/(m K), which is left out of the shares of the heat above. Our own correction for the longest sound waves, which phono3py's mesh samples poorly, gives 21% of the conductivity. In grains of 100 nm, whose walls scatter every phonon, it is 3.61 W/(m K), or 73% as much. That includes 0.70 W/(m K) of tunnelling, which was calculated again with the walls' scattering added to the modes' widths. Of the heat in those grains, tunnelling aside, half is carried below 83 cm⁻¹ and nine tenths below 172, and the lowest three branches carry 54%. With tunnelling, the conductivity within such a grain is 3.37 W/(m K) along a, 3.97 along b and 3.49 along c. Tunnelling isn't calculated again for the mean values without four-phonon scattering and with one isotope of each element, but is held at 0.70 W/(m K).", "By the fitted force constants, the lowest optical mode at Γ is 70 cm⁻¹, moving the atoms mostly along b, with 50% of its kinetic energy on Ni (17% on Ni1 and 13% on Ni2), 26% on Sn and 23% on O; and the lowest mode of the waves that double the cell, at q = (0, 0, 1/2), is 40 cm⁻¹, moving the atoms mostly along b, with 50% of its kinetic energy on Ni (19% on Ni4 and 11% on Ni1), 26% on O and 21% on Sn. Under 40 cm⁻¹ the fit can be off by tens of cm⁻¹, and can hide a weak instability. A mode can be low because its atoms are heavy, so these shares needn't show which atom is held most loosely.", "A separate calculation of its harmonic spectrum, by frozen waves, found no imaginary mode at its own wavevectors."]}, "run_times": {"this_property": ["Drawing of randomly displaced supercells: 8 s on 4 vCPUs (Intel Xeon).", "r²SCAN+U single point, 40 runs (spin-polarised): from 76 s (216 atoms, 2 k-points) to 14 min (360 atoms, 4 k-points) on 16 vCPUs (Intel Xeon), summing to 2.7 h.", "PBEsol+U single point, 2 runs (72 atoms, spin-polarised): 17 s (12 k-points) and 67 s (60 k-points) on 16 vCPUs (Intel Xeon).", "PBEsol+U relaxation (72 atoms, 12 k-points, spin-polarised, 5 steps): 62 s on 16 vCPUs (Intel Xeon).", "PBEsol+U single point with band energies, 2 runs (72 atoms, 60 k-points, spin-polarised): 39 s (bands at 19 k-points) and 4.8 min (bands at 67 k-points) on 16 vCPUs.", "PBEsol+U DFPT permittivity and Born charges with their ground state (72 atoms, 12 k-points, further k-points of its own for the field's response, spin-polarised): 11 min on 16 vCPUs (Intel Xeon).", "phono3py and FourPhonon, phonon Boltzmann transport with three-phonon scattering and randomly sampled four-phonon processes, after a fit of force constants to given forces (72 atoms, 45 three-phonon q-points): 21 min on 16 vCPUs (AMD EPYC).", "Together these used 53 vCPU-hours."]}}